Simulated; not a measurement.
{"formula": "NH4Be2(BO3)F2", "space_group": "R3", "property": "Raman spectrum", "method": {"name": "harmonic modes at Γ, from force constants by displacements in r²SCAN+rVV10, and Born charges and Raman tensors by perturbation theory in r²SCAN, with Placzek's formula for a powder's areas at 532 nm and 300 K, off resonance", "program": "The DFT code, with our own scripts for the modes, their symmetries and their areas", "known_error": "In our tests on 40 insulators, half of 110 measured Raman lines were met within 1.4%, and nine in ten within 7%; the line of largest area was the one that is measured strongest in 8 of 10 crystals (whose spectra we took from memory), and no efficiency was set against a measured one."}, "notes": ["Strongest means of largest area. Widths aren't calculated, and a narrow line may stand taller.", "Only a few kinds of bond are examined in naming a mode's motion, so it may also stretch others.", "Stability away from Γ wasn't calculated.", "The remaining notes are on the crystal's structure and ground state.", "The gap in r²SCAN+rVV10 is typically 20 to 30% too narrow, by our tests."], "caution": "Some of these results are doubtful; see the notes after them.", "structure": {"cell": {"a": 4.439, "c": 18.847}, "sites": [["N", "3a", 0, 0, 0], ["H", "3a", 0, 0, 0.0538], ["H", "9b", 0.08, 0.5424, 0.6493], ["Be", "3a", 0, 0, 0.1939], ["Be", "3a", 0, 0, 0.8011], ["B", "3a", 0, 0, 0.4986], ["O", "9b", 0.025, 0.6679, 0.1653], ["F", "3a", 0, 0, 0.2762], ["F", "3a", 0, 0, 0.7213]], "relaxed_in": "r²SCAN+rVV10", "starting_structure": "a calculated one from the Open Quantum Materials Database"}, "values": {"lines_allowed_by_symmetry": 24, "strongest_line_cm-1": 3298, "strongest_line_percent_of_area": 28, "strongest_line_efficiency_1e-9_per_cm_per_sr": 27, "total_efficiency_1e-9_per_cm_per_sr": 96, "lines": [{"frequency_cm-1": 94, "symmetry": "E", "area_percent_of_strongest": 26, "kinetic_energy_and_motion": "O 44%, F 33%"}, {"frequency_cm-1": 186, "symmetry": "A", "area_percent_of_strongest": 5, "kinetic_energy_and_motion": "N 65%, H 17%; shifts NH₄ groups"}, {"frequency_cm-1": 194, "symmetry": "E", "area_percent_of_strongest": 6, "kinetic_energy_and_motion": "F 62%, N 21%"}, {"frequency_cm-1": 235, "symmetry": "E", "area_percent_of_strongest": 9, "kinetic_energy_and_motion": "H 55%, F 26%, N 18%"}, {"frequency_cm-1": 287, "symmetry": "E", "area_percent_of_strongest": 9, "kinetic_energy_and_motion": "H 41%, O 21%, F 21%"}, {"frequency_cm-1": 343, "symmetry": "A", "area_percent_of_strongest": "<1", "kinetic_energy_and_motion": "H 98%; turns NH₄ groups"}, {"frequency_cm-1": 350, "symmetry": "A", "area_percent_of_strongest": 18, "kinetic_energy_and_motion": "F 75%, Be 20%"}, {"frequency_cm-1": 369, "symmetry": "E", "area_percent_of_strongest": 2, "kinetic_energy_and_motion": "O 53%, F 27%"}, {"frequency_cm-1": 407, "symmetry": "A", "area_percent_of_strongest": "<1", "kinetic_energy_and_motion": "F 42%, O 39%"}, {"frequency_cm-1": 593, "symmetry": "A", "area_percent_of_strongest": "<1", "kinetic_energy_and_motion": "O 69%, B 22%"}, {"frequency_cm-1": 655, "symmetry": "E", "area_percent_of_strongest": 4, "kinetic_energy_and_motion": "Be 71%, O 22%"}, {"frequency_cm-1": 719, "symmetry": "A", "area_percent_of_strongest": "<1", "kinetic_energy_and_motion": "B 48%, O 23%, Be 16%"}, {"frequency_cm-1": 744, "symmetry": "E", "area_percent_of_strongest": "<1", "kinetic_energy_and_motion": "Be 71%, O 27%"}, {"frequency_cm-1": 805, "symmetry": "E", "area_percent_of_strongest": "<1", "kinetic_energy_and_motion": "O 63%, Be 34%"}, {"frequency_cm-1": 827, "symmetry": "A", "area_percent_of_strongest": "<1", "kinetic_energy_and_motion": "Be 66%, O 18%"}, {"frequency_cm-1": 912, "symmetry": "A", "area_percent_of_strongest": "<1", "kinetic_energy_and_motion": "Be 71%, F 20%"}, {"frequency_cm-1": 990, "symmetry": "A", "area_percent_of_strongest": 18, "kinetic_energy_and_motion": "O 93%"}, {"frequency_cm-1": 1303, "symmetry": "E", "area_percent_of_strongest": "<1", "kinetic_energy_and_motion": "B 74%, O 25%; stretches B–O"}, {"frequency_cm-1": 1445, "symmetry": "E", "area_percent_of_strongest": 10, "kinetic_energy_and_motion": "H 86%; bends NH₄ groups"}, {"frequency_cm-1": 1525, "symmetry": "A", "area_percent_of_strongest": "<1", "kinetic_energy_and_motion": "H 87%; bends NH₄ groups"}, {"frequency_cm-1": 1731, "symmetry": "E", "area_percent_of_strongest": 7, "kinetic_energy_and_motion": "H 100%; bends NH₄ groups"}, {"frequency_cm-1": 3298, "symmetry": "E", "area_percent_of_strongest": 100, "kinetic_energy_and_motion": "H 91%; stretches N–H antisymmetrically"}, {"frequency_cm-1": 3307, "symmetry": "A", "area_percent_of_strongest": 99, "kinetic_energy_and_motion": "H 99%; stretches N–H symmetrically"}, {"frequency_cm-1": 3552, "symmetry": "A", "area_percent_of_strongest": 47, "kinetic_energy_and_motion": "H 93%; stretches N–H antisymmetrically"}], "optical_modes_by_where_symmetry_allows_them": {"Raman and infrared": "12A + 12E"}, "mean_electronic_permittivity": 2.23}, "ground_state": {"method": "r²SCAN+rVV10", "program": "dft", "energy_above_hull_meV_per_atom": 0, "magnetic_order": "none"}, "notes_on_the_results": {"notes": ["The line at 3307 cm⁻¹ is 99% as strong as the strongest, so a small error could make them change places.", "For the three strongest lines, the sites with at least 15% of the kinetic energy are: H2 (91%) in the E line at 3298 cm⁻¹; H2 (96%) in the A line at 3307 cm⁻¹; H1 (91%) in the A line at 3552 cm⁻¹. An element's sites are numbered in the structure's order.", "Polar modes are given at their transverse frequencies, with only the Raman area that is scattered within about 15 cm⁻¹ of those. Their longitudinal and oblique waves scatter at other frequencies, up to 3562 cm⁻¹, and are left out of the lines, the total and the shares."]}, "run_times": {"this_property": ["r²SCAN+rVV10 finite-difference Γ-point phonons with their ground state (13 atoms, 81 k-points): 35 s on 16 vCPUs (AMD EPYC).", "r²SCAN DFPT permittivity and Born charges with their ground state (13 atoms, 81 k-points, further k-points of its own for the field's response): 9 s on 16 vCPUs (AMD EPYC).", "r²SCAN DFPT Raman tensors and χ⁽²⁾ with their ground state (13 atoms, 4×4×4 k-mesh, 5×5×5 k-mesh for the density and further k-points of its own for the field's response): 14 s on 16 vCPUs (AMD EPYC).", "Together these used 15 vCPU-minutes."]}}